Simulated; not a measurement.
{"formula": "Sb2Te3", "space_group": "R-3m", "property": "relaxed structure and ground state", "method": {"name": "vdW-DF-cx", "program": "VASP 6.6.1", "in_general": "The crystal is relaxed with density functional theory in VASP, a plane-wave PAW code, using vdW-DF-cx, a nonlocal van der Waals functional, with spin. DFT starts from a learned potential's guess (PET-MAD or PET-OMat) where that lies near the starting structure, and from the starting structure too where the guess goes far. A few collinear magnetic orders are tried wherever a moment survives, and the relaxation keeps the starting symmetry unless such an order lowers it. All this is at 0 K, for perfectly ordered crystals, without zero-point energy, spin–orbit coupling or a Hubbard U. VASP gives the energies, forces and stresses, and our own optimiser moves the atoms and the cell, with the stress corrected for the finite cutoff."}, "structure": {"cell": {"a": 4.285, "c": 30.05}, "sites": [["Sb", "6c", 0, 0, 0.3989], ["Te", "3a", 0, 0, 0], ["Te", "6c", 0, 0, 0.2107]], "relaxed_in": "vdW-DF-cx", "starting_structure": "a measured one from the Crystallography Open Database", "before_relaxation": {"space_group": "R-3m", "cell": {"a": 4.264, "c": 30.458}, "sites": [["Sb", "6c", 0, 0, 0.3988], ["Te", "3a", 0, 0, 0], ["Te", "6c", 0, 0, 0.2128]]}}, "values": {"volume_Å3_per_atom": 31.86, "density_g_per_cm3": 6.53, "formation_energy_eV_per_atom": -0.116, "band_gap_eV": 0.0, "magnetic_order": "none"}, "measured": ["Measured at 302 K: a = 4.264 Å and c = 30.458 Å (Anderson and Krause, Acta Crystallographica B, 1974; COD 9007590). The relaxed volume is 0.4% smaller. In the measured cell, the relaxed fractional coordinates put every atom within 0.07 Å of its measured place."], "notes_on_the_results": {"notes": ["Relaxed Sb₂Te₃: space group R-3m, 5 atoms in the primitive cell, 31.86 Å³ per atom, 6.53 g/cm³", "Neighbours: Sb has 6 Te (3 at 3.01 and 3 at 3.16 Å) [SbTe₆ octahedron, angles 85 to 92°]. Te1 has 6 Sb at 3.16 Å. Te2 has 3 Sb at 3.01 Å.", "The strongest bonds, judged by their lengths, form layers, and the shortest contact between those is Te–Te at 3.62 Å.", "DFT ends in this structure both from the starting structure and from a learned potential's guess.", "Formation energy: −0.116 eV per atom, from rhombohedral Sb (space group R-3m) and trigonal Te (space group P3_121).", "Magnetism: no moments survive from a start with parallel spins.", "Band gap (vdW-DF-cx): none, or under 0.05 eV, as the valence and conduction bands touch or nearly do. They are at most 0.02 eV apart, and the search goes no further. The density of states at the Fermi level, averaged over about 0.1 eV, is under 0.02 per eV per atom."]}, "run_times": {"this_calculation": ["VASP, vdW-DF-cx single point, 2 runs (5 atoms, 49 k-points, spin-polarised, light settings): 26 to 28 s each on 16 vCPUs (AMD EPYC).", "The learned potential PET-OMat, finite-difference Hessian to precondition DFT's relaxation, 6 runs (5 atoms): 6 to 9 s each on 4 vCPUs (AMD EPYC), summing to 45 s.", "VASP, vdW-DF-cx relaxation, 6 runs (5 atoms): from 84 s (50 k-points, 4 steps) to 3.1 min (392 k-points, 4 steps) on 16 vCPUs, summing to 13 min.", "VASP, vdW-DF-cx single point with band energies, 2 runs (5 atoms, 392 k-points): 54 s (bands at 51 k-points) and 3.5 min (bands at 479 k-points) on 16 vCPUs (AMD EPYC).", "Together these used 5.0 vCPU-hours."]}}